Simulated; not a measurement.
{"property": "binding of a point defect to a dislocation", "host": "GaAs", "host_structure": "zinc-blende", "dislocation": "Lomer edge dislocation", "burgers_vector": "1/2⟨110⟩, 4.01 Å long", "line": "⟨110⟩", "glide_plane": "{001}", "core": "Ga core", "form": "5/7 ring (rings as seen along the line)", "defect": "Si in place of As", "series": ["Substitutes for As, and its vacancy, at the Lomer edge dislocation (Ga core) in GaAs, by defect", "Si in place of As at the dislocations of GaAs, by dislocation"], "definition": "The defect's energy in the perfect crystal less that at its best place found at the core, each over the same cell without it, so that a positive value means attraction. The defect is defined by the atoms added and removed, and may take any shape. The main value has the Fermi level 47% of the way up each method's own gap, which is about as near to the middle as the clean cores stay neutral in HSE06, and on each side the charge that HSE06 makes stable there, among those found. The cores' own bands keep their filling.", "cell": "A periodic cell of 560 atoms, 16.0 Å long along the line, has two straight dislocations of opposite sign. Each lies 20 Å from the nearest other, and the cell was strained to cancel its mean stress, except along the line. The two cores are chemically unlike, and can carry opposite charges, which shifts each one's electrostatic potential. One dislocation takes the defect.", "method": "Plane-wave PAW DFT in our DFT code, at 0 K, with no vibrations or spin–orbit coupling. Every run has a cutoff of 330 eV (the middle of its fade, and below the program's default for many elements), with our DFT code's larger frozen core for As, and Gaussian smearing of 0.01 eV. r²SCAN relaxed the structures, at its own lattice. The values in HSE06 and a dielectric-dependent r²SCAN hybrid (8.6% exact exchange, which is 1/ε∞ in r²SCAN) are single points on those. Each supercell's energy follows our DFT code's search for lower electronic states, magnetic ones included. The reference is a perfect supercell of 576 atoms with the same length along the line. Forces are under 0.02 eV/Å, at the k-point (¼, ¼, ¼). Charged cells have Kumagai and Oba's correction, with r²SCAN's static permittivity (a mean of 13.7), and the two cells are aligned by the potential at the atoms farthest from the cores. A charge counts only where our own test finds its carriers bound to the defect, and not spread through the cell or along a core. A carrier that only a hybrid's own relaxation would trap is missed.", "search": "At the core the learned potential PET-MAD made 55 relaxations, from unlike sites and from random leaps. At each charge of the main search another learned potential relaxed 35 starts. DFT relaxed 21 structures: the lowest of those and some sites picked for their strain or bonding, and at other charges its own lowest and some with a bond opened. The perfect crystal was searched likewise, with 3 in DFT.", "known_errors": "This kind of calculation missed its small check against measurements. In Si, r²SCAN binds neutral O 44% and neutral B 90% more strongly than measured, and neutral Au 53% more weakly, though measurements average over sites. A weaker check of sites, mostly against images of nitride alloys, passed with 9 of 10: in eight cases in GaN, AlN and diamond (four from one experiment) r²SCAN puts the solute on the observed side of the core, as its size alone would, and in GaN it picks the dislocation that gathers more Al, but not the one that gathers more Mg. Binding energies in other hosts, and the charge levels, are unchecked. In 15 repeats, a cell with 1.8 times the atoms changed r²SCAN's binding by 0.025 eV (3%) on average, and by up to 0.08 eV (20%) for a charged dopant in GaAs. In 5, a longer line changed it by 0.016 eV (1%) on average. In 29 random cases, two searches from different seeds, one twice as wide and neither with exchanges of atoms, gave main values within 0.05 eV in 25. For a vacancy and an interstitial in SiC they differed by 0.6 and 0.7 eV (19 and 66%). In 6 cases the energy at some charge differed by over 0.1 eV, so the other charges and the levels are less sure. On 67 bindings in 14 semiconductors, r²SCAN in VASP differed by 0.024 eV (2%) on average, and at most by 0.18 eV (43%), for Cu in InP. That leaves out five in which VASP ended in another spin state, and those in which it gave no value. In 58 tests of r²SCAN, PBEsol and RPBE on small cells, these settings gave forces within 0.5% of those at 600 eV with the default cores.", "doubts": ["A charged defect's binding here includes the electrostatic potential of a charged line, which depends on the distance to the other core, and in a real crystal on its screening.", "Some of these results are doubtful; see the notes after them."], "charge": {"at_the_core": -1, "in_the_perfect_crystal": -1}, "binding_energy_eV": {"r²SCAN": 0.11, "HSE06": 0.14, "dielectric-dependent r²SCAN hybrid": 0.12}, "agreement": "All find attraction. They span 0.03 eV, or 24% of their mean size.", "by_charge": {"+3": {"r²SCAN at the core": "4 Ga at 2.28–2.61 Å, 0.0 μB, but not stable while the clean core is neutral, so the core itself may hold these carriers", "r²SCAN in the perfect crystal": "not calculated"}, "+2": {"r²SCAN at the core": "leaves holes in a band", "r²SCAN in the perfect crystal": "not calculated"}, "+1": {"r²SCAN at the core": "4 Ga at 2.29–2.59 Å, 0.0 μB", "r²SCAN in the perfect crystal": "leaves holes in a band"}, "0": {"r²SCAN at the core": "4 Ga at 2.38–2.48 Å, 1.0 μB", "r²SCAN in the perfect crystal": "leaves holes in a band"}, "−1": {"r²SCAN at the core": "4 Ga at 2.45–2.57 Å, 0.0 μB", "r²SCAN in the perfect crystal": "4 Ga at 2.37 Å, 0.0 μB", "binding_eV": {"r²SCAN": 0.11, "HSE06": 0.14}}}, "charge_levels": {"about": "Transitions between the charges that count, in eV above the perfect crystal's valence edge, so with no shallow, hydrogen-like ones. HSE06 has only the charges that r²SCAN makes stable in or near its gap, at the core or in the crystal. The core's are given only within the window in which the clean core stays neutral, as judged by the clean array's bands and by opening a bond to trap two carriers.", "r²SCAN": {"crystal's_gap": 0.96, "in_the_perfect_crystal": "none found", "window": [0.24, 0.37], "at_the_core": "none found", "binding_eV_with_the_Fermi_level_at_the_window's_ends": [0.11, 0.11]}, "HSE06": {"crystal's_gap": 1.36, "in_the_perfect_crystal": "none found", "window": [0.28, 0.69], "at_the_core": {"+1/−1": 0.37}, "binding_eV_with_the_Fermi_level_at_the_window's_ends": [0.32, 0.14]}}, "by_place": {"about": "r²SCAN's binding at each unlike place that it relaxed, with the charge −1 there and in the perfect crystal. It leaves out 1 where the defect didn't hold that charge or the other dislocation changed, which may be lower. ", "columns": ["x from the core's middle (Å)", "y", "the clean site's volume (% over the crystal's)", "nearest atoms", "binding (eV)"], "rows": [[0.0, 2.7, 23.7, "4 Ga at 2.45–2.57 Å", 0.11], [9.8, -8.3, -0.1, "4 Ga at 2.35–2.38 Å", 0.02, "between the dislocations"], [-4.4, 3.1, 4.9, "4 Ga at 2.39–2.49 Å", 0.01], [-2.8, 0.1, 2.6, "4 Ga at 2.34–2.48 Å", -0.2], [-5.5, -2.6, -0.9, "4 Ga at 2.31–2.41 Å", -0.22], [0.0, -5.8, -7.2, "4 Ga at 2.31–2.33 Å", -0.54]]}, "structures_in_r²SCAN": {"about": "Of the main states. Atoms are given in Å from the guest, with z along the line, and at the core y normal to {001}. The crystal's nearest neighbours are 2.45 Å apart. A Löwdin charge depends on its basis, and suits only a comparison of the two places.", "clean_core": {"period_ang": 4.01, "in_8.02_ang_of_line": {"rings_of_3_4_5_or_7_atoms": {"5": 4, "7": 4}, "atoms_without_their_four_usual_neighbours": {"Ga bonded to 3 As and 1 Ga": 4}}, "shortest_and_longest_bonds_ang": {"Ga–As": [2.37, 2.71], "Ga–Ga": [2.43, 2.44]}, "least_and_greatest_bond_angle_deg": [98, 133]}, "at_the_core": {"ang_from_the_core's_middle": 2.7, "side": "away from the extra half-plane (stretched)", "clean_site's_Voronoi_volume_percent_over_the_crystal's": 23.7, "clean_site's_neighbours": {"Ga": 4}, "electron's_potential_energy_at_the_clean_site_over_the_far_atoms'_eV": -0.01, "nearest_atoms": "4 Ga at 2.45–2.57 Å", "ang_off_its_site": 0.0, "host_atoms_that_moved_over_0.3_bonds": 0, "Lowdin_charge_e": -0.03, "moment_added_to_the_cell_muB": 0.0, "charge_correction_eV": 0.04, "atoms": ["Si 0.00 0.00 0.00", "Ga 0.00 1.48 -1.95", "Ga 0.00 1.48 1.95", "Ga -2.29 -1.16 0.00", "Ga 2.30 -1.15 0.00", "As 0.00 0.00 -4.01", "As 0.00 0.00 4.01", "As 2.03 3.10 2.01", "As -2.03 3.10 2.01", "As 2.03 3.10 -2.01", "As -2.03 3.10 -2.01", "As 2.87 -2.56 1.98", "As -2.87 -2.56 -1.98", "As 2.87 -2.57 -1.98", "As -2.87 -2.56 1.98", "As -4.34 0.33 0.00", "As 4.34 0.33 0.00"]}, "in_the_perfect_crystal": {"nearest_atoms": "4 Ga at 2.37 Å", "ang_off_its_site": 0.0, "host_atoms_that_moved_over_0.3_bonds": 0, "Lowdin_charge_e": -0.07, "moment_added_to_the_cell_muB": 0.0, "charge_correction_eV": 0.05, "atoms": ["Si 0.00 0.00 0.00", "Ga -1.12 0.79 -1.94", "Ga -1.12 0.79 1.94", "Ga 0.00 -2.37 0.00", "Ga 2.24 0.79 0.00", "As -0.01 0.01 4.00", "As 1.15 -3.28 1.99", "As -0.01 0.01 -4.00", "As 3.47 0.01 1.99", "As 2.32 3.26 0.00", "As -1.16 3.26 2.01", "As -2.30 -3.28 0.00", "As 1.15 -3.28 -1.99", "As -3.46 0.01 2.01", "As -3.46 0.01 -2.01", "As 3.47 0.01 -1.99", "As -1.16 3.26 -2.01"]}}, "notes_on_the_results": {"doubts": ["In r²SCAN the clean cell would itself take up charge at that Fermi level, so the neutral line isn't the true reference there.", "So whatever happens over about 5 Å from a core may owe more to the cell than to a lone dislocation."]}, "run_times": ["r²SCAN relaxation of the host alone in the dipole's cell, with a search for lower electronic states, in our DFT code (560 atoms): 49 s on one H200.", "a search of a defect's sites and shapes, with the learned potential PET-MAD, 2 runs (560 to 576 atoms): 215 to 222 s each on 16 vCPUs (AMD EPYC).", "r²SCAN relaxation of the defect in the dipole's cell, with a search for lower electronic states, in our DFT code, 21 runs (560 atoms): 45 to 120 s each on one H100.", "relaxations with a learned potential, and not DFT, 8 runs (560 to 576 atoms): 4 to 10 s each on one shared H100.", "r²SCAN relaxation of the host after the guest has left, in the dipole's cell, with a search for lower electronic states, in our DFT code, 2 runs (560 atoms): 67 to 69 s each on one H100.", "HSE06 single point of the defect in the dipole's cell, with a search for lower electronic states, in our DFT code, 3 runs (560 atoms): 92 to 95 s each on one H100.", "HSE06 single point of the host alone in the dipole's cell, with a search for lower electronic states, in our DFT code (560 atoms): 83 s on one H200.", "r²SCAN relaxation of carriers that the clean core traps, in the dipole's cell, with a search for lower electronic states, in our DFT code, 2 runs (560 atoms): 45 to 52 s each on one H200.", "HSE06 single point of carriers that the clean core traps, in the dipole's cell, with a search for lower electronic states, in our DFT code (560 atoms): 82 s on one H200.", "dielectric-dependent r²SCAN hybrid single point of the defect in the dipole's cell, with a search for lower electronic states, in our DFT code (560 atoms): 118 s on one H100.", "dielectric-dependent r²SCAN hybrid single point of the host alone in the dipole's cell, with a search for lower electronic states, in our DFT code (560 atoms): 116 s on one H200.", "r²SCAN relaxation of the host alone in the perfect supercell, with a search for lower electronic states, in our DFT code (576 atoms): 41 s on one H100.", "r²SCAN relaxation of the defect in the perfect supercell, with a search for lower electronic states, in our DFT code, 2 runs (576 atoms): 43 to 92 s each on one H200.", "r²SCAN relaxation of the defect in the perfect supercell, with a search for lower electronic states, in our DFT code (576 atoms): 58 s on one H100.", "HSE06 single point of the defect in the perfect supercell, with a search for lower electronic states, in our DFT code (576 atoms): 86 s on one H200.", "HSE06 single point of the host alone in the perfect supercell, with a search for lower electronic states, in our DFT code (576 atoms): 87 s on one H200.", "dielectric-dependent r²SCAN hybrid single point of the defect in the perfect supercell, with a search for lower electronic states, in our DFT code (576 atoms): 121 s on one H200.", "dielectric-dependent r²SCAN hybrid single point of the host alone in the perfect supercell, with a search for lower electronic states, in our DFT code (576 atoms): 114 s on one H200."]}